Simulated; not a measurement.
{"formula": "Cr5B6", "space_group": "Cmmm", "property": "electric field gradients and quadrupole couplings", "method": {"name": "r²SCAN", "program": "dft", "known_error": "In our tests on 74 crystals, none a known magnet or with a U, 83 quadrupole couplings lay typically 10% from the measured ones, but small ones can be far off, and in four salts with nearly degenerate d orbitals Fe's Mössbauer splittings were mostly 1.6 to 3 times too large."}, "notes": ["The gradients are for atoms at rest. Vzz is the tensor's principal value of largest size. A coupling is the size of eQVzz/h, for the isotope's tabulated quadrupole moment Q (Stone, IAEA, INDC(NDS)-0833, 2021). A site's number counts its element's sites in the structure's order.", "The gradients are those of the magnetic state, whose order, uneven filling of the orbitals or slight distortion can give a site a gradient or an asymmetry that the structure's symmetry forbids. Where it makes a site's atoms differ, the largest is given. An NQR line leaves out the hyperfine field of that order, which would split it.", "The remaining notes are on the crystal's structure and ground state.", "r²SCAN puts the magnetic metals Cr, Fe and Co too low in energy beside many of their compounds, so one that has been made can seem unstable, most of all where that element is among its competing phases.", "r²SCAN can give a metal moments that are too large, or that the real one lacks, and can choose the wrong order."], "caution": "Some of these results are doubtful; see the notes after them.", "values": {"sites": {"Cr1": {"Vzz_1e21_V_per_m2": -1.85, "asymmetry": 0.29, "isotope": "53Cr", "quadrupole_coupling_size_MHz": 6.7, "highest_NQR_line_MHz": 3.4}, "Cr2": {"Vzz_1e21_V_per_m2": 2.12, "asymmetry": 0.83, "isotope": "53Cr", "quadrupole_coupling_size_MHz": 7.7, "highest_NQR_line_MHz": 4.27}, "Cr3": {"Vzz_1e21_V_per_m2": 2.09, "asymmetry": 0.81, "isotope": "53Cr", "quadrupole_coupling_size_MHz": 7.56, "highest_NQR_line_MHz": 4.18}, "B1": {"Vzz_1e21_V_per_m2": -0.05, "asymmetry": 0.71, "Vzz_axis": "along c", "isotope": "11B", "quadrupole_coupling_size_MHz": 0.051, "highest_NQR_line_MHz": 0.027}, "B2": {"Vzz_1e21_V_per_m2": -0.21, "asymmetry": 0.16, "Vzz_axis": "at 24° to its shortest bond (to B)", "isotope": "11B", "quadrupole_coupling_size_MHz": 0.208, "highest_NQR_line_MHz": 0.105}, "B3": {"Vzz_1e21_V_per_m2": -0.28, "asymmetry": 0.22, "Vzz_axis": "along b (towards a neighbouring B)", "isotope": "11B", "quadrupole_coupling_size_MHz": 0.273, "highest_NQR_line_MHz": 0.138}}}, "structure": {"cell": {"a": 2.924, "b": 20.716, "c": 2.948}, "sites": [["Cr", "2a", 0, 0, 0], ["Cr", "4i", 0, 0.3839, 0], ["Cr", "4j", 0, 0.1956, 0.5], ["B", "4i", 0, 0.2745, 0], ["B", "4j", 0, 0.0874, 0.5], ["B", "4j", 0, 0.4588, 0.5]], "relaxed_in": "r²SCAN", "starting_structure": "a calculated one, made by putting other elements into a structure from the Materials Project or the Crystallography Open Database and relaxing it with the learned potential PET-OMat"}, "ground_state": {"method": "r²SCAN", "program": "dft", "energy_above_hull_meV_per_atom": 13, "magnetic_order": "antiferromagnetic"}, "notes_on_the_results": {"notes": ["By Löwdin's projections, B1's p orbital along the axis of Vzz holds 0.90 electrons, and the two across it 0.87 each on average; B2's p orbital along the axis of Vzz holds 0.85 electrons, and the two across it 0.89 each on average; B3's p orbital along the axis of Vzz holds 0.88 electrons, and the two across it 0.88 each on average. These counts move charge from anions to cations, so they compare only between sites with like neighbours, and to about 0.03 electron. In our tests an imbalance of under 0.2 electron followed the gradient poorly.", "At Cr1, Cr2 and Cr3, a coarser mesh of k-points may change the gradient by up to a quarter, or by 0.04 × 10²¹ V/m² where it is small.", "Where the asymmetry is near 1, Vzz's sign and axis say little.", "The remaining notes are on the crystal's structure and ground state.", "In its magnetic order, a distortion strains the crystal by up to 0.3%, which is averaged out in the structure that is given."]}, "run_times": {"this_property": ["r²SCAN single point with electric field gradients (22 atoms, 1,080 k-points, spin-polarised): 2.8 min on 32 vCPUs (Intel Xeon).", "r²SCAN single point with electric field gradients (22 atoms, 504 k-points, spin-polarised): 1.8 min on 16 vCPUs (AMD EPYC).", "r²SCAN single point (22 atoms, 520 k-points, spin-polarised): 2.2 min on 16 vCPUs (AMD EPYC).", "Together these used 2.6 vCPU-hours."]}}